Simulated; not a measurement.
{"formula": "Sb2Te3", "space_group": "R-3m", "property": "spin–orbit splittings at the band edges", "method": {"name": "r²SCAN with spin–orbit coupling", "program": "dft", "known_error": "In our tests on 11 semiconductors with no atom heavier than tellurium, r²SCAN's split-off energies were typically 5% under the measured ones (in Carrier and Wei, arXiv:cond-mat/0403409), while its gaps are usually too narrow, and its spin splittings have had only one test against measurement (Sakano et al., arXiv:1205.3005)."}, "notes": ["The bands, and so the gap, were made self-consistent with spin–orbit coupling, with no atom moved.", "The crystal has an inversion, which with time reversal keeps every level twofold, so no band's spins are split.", "Coordinates of k are in the reciprocal axes of the conventional cell.", "The remaining notes are on the crystal's structure and ground state.", "The ground state's two gaps alone don't show whether spin–orbit coupling has inverted the bands.", "Without spin–orbit coupling, a narrow gap in r²SCAN+rVV10 of a compound of Sb, Te, Hg or Tl can be too wide as well as too narrow.", "With spin–orbit coupling a gap in r²SCAN+rVV10 is usually too narrow, unless the bands are inverted, so it needn't be nearer the real one than the gap without."], "caution": "Some of these results are doubtful; see the notes after them.", "structure": {"cell": {"a": 4.284, "c": 31}, "sites": [["Sb", "6c", 0, 0, 0.3971], ["Te", "3a", 0, 0, 0], ["Te", "6c", 0, 0, 0.2148]], "relaxed_in": "r²SCAN+rVV10", "starting_structure": "a measured one from the Crystallography Open Database"}, "values": {"r²SCAN_gap_without_the_coupling_eV": 0.31, "r²SCAN_gap_with_the_coupling_eV": 0.09, "valence_top_at": "near k = (0, 0, 0.05)", "conduction_bottom_at": "near k = (0, 0, 0.37)", "valence_spin_splitting_meV": 0, "valence_spin_splitting_coefficient_α_eV_Å": 0, "conduction_spin_splitting_meV": 0, "conduction_spin_splitting_coefficient_α_eV_Å": 0}, "measured": ["The measured band gap is 0.19 eV, at 4.2 K, by Landau-level spectroscopy, on a film, taken here to be of the form with space group R-3m (Mohelsky et al., arXiv:2312.07402, 2023).", "A measured gap includes the effects of vibrations and of spin–orbit coupling, which usually narrow it, and an optical one is lower again by the exciton's binding. Where the gap is indirect, a value that isn't said to be direct or indirect may be the lowest direct gap.", "Measured: band gap 0.3 eV (tetradymite, 298 K).", "Measured: band gap 0.2 eV (layered quintuple-layer structure, scanning tunneling spectroscopy).", "Measured: band gap 0.3 eV (300 K)."], "ground_state": {"method": "r²SCAN+rVV10", "program": "dft", "energy_above_hull_meV_per_atom": 0, "magnetic_order": "none"}, "notes_on_the_results": {"notes": ["In so narrow a gap the coupling may have inverted the bands, which this calculation doesn't check.", "Without the coupling, the conduction edge at Γ has three levels within 99 meV. With it, the second pair of levels there lies 462 meV higher than the first, and the third 594 meV higher. The closest fit to one threefold level has a split-off energy of 522 meV. That doesn't count as a value, since the coupling may have carried them past the other edge.", "Without the coupling, the valence edge isn't a threefold level that lies clear of the other bands, so it gets no split-off energy.", "The remaining notes are on the crystal's structure and ground state.", "Learned potentials relaxed some other structures of this formula and put them higher, and DFT didn't calculate them, so one may still be lower."]}, "run_times": {"this_property": ["r²SCAN single point, 2 runs (5 atoms): 2 s (64 k-points) and 6 s (338 k-points) on 4 vCPUs (Intel Xeon).", "r²SCAN single point with band energies, 4 runs (5 atoms, 169 k-points): from 6 s (bands at 22 k-points) to 12 s (bands at 88 k-points) on 4 vCPUs (Intel Xeon), summing to 31 s.", "r²SCAN+SOC single point with band energies (5 atoms, 100 k-points, with a search for the band edges): 60 s on 16 vCPUs (Intel Xeon).", "Together these used 19 vCPU-minutes."]}}